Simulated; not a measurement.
{"formula": "Ti3GeC2", "space_group": "P6_3/mmc", "property": "relaxed structure and ground state", "method": {"name": "r²SCAN0", "program": "dft", "in_general": "The crystal is relaxed with density functional theory in a plane-wave PAW code, using r²SCAN0, a hybrid of r²SCAN with a quarter of exact exchange, with spin. DFT starts from a learned potential's guess (PET-MAD or PET-OMat) where that lies near the starting structure, and from the starting structure too where the guess goes far. A few collinear magnetic orders are tried wherever a moment survives, and the relaxation keeps the starting symmetry unless such an order lowers it. All this is at 0 K, for perfectly ordered crystals, without zero-point energy, spin–orbit coupling, a Hubbard U or long-range dispersion forces. Here r²SCAN relaxes each crystal first and searches its magnetic orders. r²SCAN0 then relaxes it again on a coarser k-mesh, and its energy is corrected to the usual mesh by the change that r²SCAN shows between the two. In HSE06, where we tested it, that leaves an error of about 2 meV per atom in an insulator, and up to 20 in a metal. Where both functionals give a crystal no moments and a gap of over 0.15 eV, and r²SCAN shows that the coarser mesh displaces its structure, that is corrected in the same way."}, "notes": ["r²SCAN0 began from r²SCAN's result, and ran on a coarser k-mesh. Its energy is corrected to the usual mesh by the change that r²SCAN shows between the two, which in a metal leaves it uncertain by 5 to 20 meV per atom."], "values": {"volume_Å3_per_atom": 12.02, "density_g_per_cm3": 5.53, "formation_energy_eV_per_atom": -0.977, "band_gap_eV": 0.0, "magnetic_order": "ferromagnetic", "net_spin_moment_μB_per_formula_unit": 0.5, "largest_atomic_spin_moment_μB": 0.12}, "structure": {"cell": {"a": 3.067, "c": 17.713}, "sites": [["Ti", "2a", 0, 0, 0], ["Ti", "4f", "1/3", "2/3", 0.1332], ["Ge", "2b", 0, 0, 0.25], ["C", "4f", "1/3", "2/3", 0.572]], "relaxed_in": "r²SCAN0", "starting_structure": "a calculated one from the Materials Project", "before_relaxation": {"space_group": "P6_3/mmc", "cell": {"a": 3.092, "c": 17.814}, "sites": [["Ti", "2a", 0, 0, 0], ["Ti", "4f", "1/3", "2/3", 0.133], ["Ge", "2b", 0, 0, 0.25], ["C", "4f", "1/3", "2/3", 0.572]]}}, "notes_on_the_results": {"notes": ["Relaxed Ti₃GeC₂: space group P6_3/mmc, 12 atoms in the primitive cell, 12.02 Å³ per atom, 5.53 g/cm³", "Neighbours: Ti1 has 6 C at 2.18 Å and 12 Ti (6 at 2.95 and 6 at 3.07 Å) [TiC₆ octahedron]. Ti2 has 3 C at 2.08 Å, 3 Ge at 2.72 Å and 9 Ti (3 at 2.95 and 6 at 3.07 Å). Ge has 6 Ti at 2.72 Å and 6 Ge at 3.07 Å [anticuboctahedron]. C has 6 Ti (3 at 2.08 and 3 at 2.18 Å) [CTi₆ octahedron, angles 88 to 95°].", "Formation energy: −0.977 eV per atom, from ω-Ti (space group P6/mmm, ferrimagnetic in the lowest state that our search found in r²SCAN0, unlike the real metal; r²SCAN0 puts this form 99 meV per atom lower than hcp Ti), Ge (space group Fd-3m) and graphite (space group P6_3/mmc).", "Magnetism: ferromagnetic, with a net moment of 0.50 μB per formula unit (μ₀M = 0.081 T). The moments within atomic spheres, whose radii are about 0.4 of each atom's shortest bond and so grow with it, are Ti1 0.06, Ti2 0.12 μB. r²SCAN gives smaller moments or none. These came from a start with parallel high spins in r²SCAN0, which ended 1 meV per atom below its run from r²SCAN's state, before any atom moved. Opposed spins of that size weren't tried, so they may lie lower.", "r²SCAN had relaxed the crystal to 12.27 Å³ per atom.", "Band gap (r²SCAN0): none, so it is a metal."]}, "run_times": {"this_calculation": ["r²SCAN single point, 9 runs (12 atoms): from 5 s (128 k-points) to 12 s (288 k-points, spin-polarised, light settings) on 4 vCPUs (Intel Xeon), summing to 82 s.", "r²SCAN single point, 2 runs (12 atoms, 768 k-points, spin-polarised): 7 to 41 s each on 16 vCPUs.", "r²SCAN relaxation (12 atoms, 432 k-points, 6 steps): 8 s on 16 vCPUs (AMD EPYC).", "r²SCAN0 single point, 3 runs (12 atoms, 128 k-points): from 81 s to 2.0 min (spin-polarised) on 16 vCPUs (AMD EPYC), summing to 5.2 min.", "r²SCAN0 relaxation, 2 runs (12 atoms, 128 k-points): 2.9 min (7 steps) and 6.5 min (spin-polarised, 6 steps) on 16 vCPUs (AMD EPYC).", "Together these used 4.2 vCPU-hours."]}}